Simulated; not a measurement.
{"formula": "Cs3NaHg2F8", "space_group": "P-3m1", "property": "band gap", "method": {"name": "HSE06, without phonons or spin–orbit coupling, but for the values that name the coupling", "program": "dft"}, "notes": ["The change that spin–orbit coupling makes to the gap is from HSE06 made self-consistent with it."], "structure": {"cell": {"a": 6.264, "c": 8.602}, "sites": [["Cs", "1a", 0, 0, 0], ["Cs", "2d", "1/3", "2/3", 0.3801], ["Na", "1b", 0, 0, 0.5], ["Hg", "2d", "1/3", "2/3", 0.81], ["F", "2d", "1/3", "2/3", 0.0523], ["F", "6i", 0.1633, 0.8367, 0.6701]], "relaxed_in": "r²SCAN", "starting_structure": "a calculated one from the Alexandria database"}, "values": {"band_gap_eV": 4.71, "gap_type": "indirect", "valence_top_at": "A", "conduction_bottom_at": "Γ", "least_direct_gap_eV": 4.74, "least_direct_gap_at": "Γ", "band_gap_with_spin_orbit_eV": 4.63, "gap_type_with_spin_orbit": "indirect, but nearly direct", "least_direct_gap_with_spin_orbit_eV": 4.65}, "ground_state": {"method": "r²SCAN", "program": "dft", "energy_above_hull_meV_per_atom": 85, "band_gap_eV": 3.37, "band_gap_with_spin_orbit_eV": 3.3, "magnetic_order": "none"}, "notes_on_the_results": {"on_the_method": {"known_error": "In our tests on ten ionic halides to which it gave 4 to 6 eV, HSE06 was 1.1 to 2.6 eV narrower than the measured band gap."}}, "run_times": {"this_property": ["HSE06 single point with band energies (14 atoms, 18 k-points, bands at 2 k-points): 8 s on 16 vCPUs (AMD EPYC).", "HSE06 single point (14 atoms, 18 k-points): 9 s on 16 vCPUs (Intel Xeon).", "HSE06+SOC single point (14 atoms, 18 k-points): 72 s on 16 vCPUs (Intel Xeon).", "Together these used 24 vCPU-minutes."]}}